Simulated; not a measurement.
{"subject": "Diffusion of one Pt adatom on bare TaC(100)", "series": ["Adatoms on bare TaC(100), in which the adatom changes", "Pt adatoms on bare faces of compounds and semiconductors, in which the substrate changes"], "substrate": "The cell has Ta₃₆C₃₆ and one adatom, in 9.45 × 9.45 Å at 90°, and is 22.2 Å high. The slab was cut from the bulk crystal, with 4 atomic layers. The lowest 2 are held at the bulk's places. Its lattice constants are r²SCAN+rVV10's. The clean slab was relaxed in each semilocal method, also from one random shake, which found nothing lower by over 0.02 eV.", "method": {"r²SCAN+rVV10": "Plane-wave PAW in the DFT code, with a cutoff of 570 eV (the middle of a smooth one), 4 × 4 k-points shifted off Γ, Gaussian smearing of 0.15 eV extrapolated to zero, and a dipole correction. Sites and saddles were run without spin, unless a test of each found a lower magnetic state. Each site and saddle is converged to 0.03 eV/Å on DFT's own forces, and each saddle's DFT curvature along its path is negative or nearly zero, unless a doubt says otherwise. Forces had an SCF tolerance of 1e-6 eV an atom, which is looser than the default. Each energy had the default, and the program's search for lower electronic states.", "rev-vdW-DF2": "Converged in the same way in the same cell, with a cutoff of 420 eV. Its points began at r²SCAN+rVV10's, and it had no search of its own for other sites or paths.", "RPBE": "Converged in the same way in the same cell, with a cutoff of 420 eV. Its points began at r²SCAN+rVV10's, and it had no search of its own for other sites or paths.", "search": "The learned potential PET-MAD-S v1.6.0, corrected to this case's 15 r²SCAN+rVV10 points, proposed the structures. From 6 unlike places it found 1 site and traced 2 paths between sites. Exchange with the surface's atoms isn't covered. Every energy here is DFT's, but which sites a saddle joins, and the stability of each point in other directions, rest on that corrected potential.", "left_out": "The energies have no zero-point or thermal part, and no spin–orbit coupling. The cell is neutral, and the surface has no defects but those named."}, "known_errors": ["Against 87 measured barriers on flat faces, mostly of metals, r²SCAN+rVV10's median error is 26% (0.08 eV), more often too high than too low, which misses our mark of 20%. Between cases that share an adatom or a substrate and differ by over 0.1 eV, it has the right order in 169 of 186 pairs, with a mean error of 47% of the mean difference. The measurements have errors too, and those of different laboratories sometimes differ severalfold. Only 9 of them aren't on metals (Ge(001), Si(001), TiO2(110), graphene), and there the median error is 31% (0.09 eV), or 26% in PBEsol.", "Against 26 measured adsorption energies of metal atoms, nearly all on metals, r²SCAN+rVV10's median error is 26% (0.53 eV; always guessing the measured median gives 15%), and it binds too strongly in 21. That misses our mark of 10%.", "A harder search from other starts, begun on another potential, was made for 19 random cases of this sort (4 slower ones, on the less symmetric faces above all, had not ended, and may do worse). It changed 1 of 18 barriers by over 0.03 eV (+0.12 eV), and 3 more had a value in only one of the searches. Rearranged structures are only met by chance, and it met one over 0.1 eV below the usual search's lowest in 4 of those cases. In one its lowest site was 0.1 eV (3%) lower.", "Thicker or wider slabs of this sort weren't tried with an adatom."], "meanings": "An adsorption energy is from the clean slab and the free atom, and is negative where the atom binds. A barrier for hopping is the highest saddle on the lowest route that was found from the adatom's lowest site to a copy of it, less that site's energy. A structure counts as rearranged, and not as a site, if an atom of the slab has left its place, or if the adatom lies over 2 Å below where it would touch the slab from above (by covalent radii).", "energies_eV": {"barrier for hopping, in the easiest direction": {"r²SCAN+rVV10": 0.374, "rev-vdW-DF2": 0.372, "RPBE": 0.319}, "adsorption energy": {"r²SCAN+rVV10": -5.071, "rev-vdW-DF2": -5.067, "RPBE": -4.163}}, "agreement_between_methods": ["The barrier for hopping spans 0.055 eV among these 3 methods, or 15% of their mean size.", "The adsorption energy spans 0.908 eV among these 3 methods, or 19% of their mean size.", "They agree on the sign of each energy that more than one of them gives."], "rates_per_second": {"about": "At 25, 100, 250 and 400 °C, for crossing one copy of that saddle from the site that its barrier counts from, by transition-state theory with no tunnelling or recrossing. Every method takes r²SCAN+rVV10's prefactors, which treat the adatom alone, on a held slab, as a quantum harmonic oscillator. The prefactors haven't been checked against measurements, and an error of 0.1 eV in a barrier changes a rate 49-fold at 25 °C and 5.6-fold at 400 °C.", "hopping, in the easiest direction": {"prefactor": "1.1e12, 1.1e12, 1.1e12, 1.1e12 (from vibrations of 1.4, 1.4 and 5.0 THz at the site, and 2.2 and 4.0 THz across the saddle)", "r²SCAN+rVV10": "5.3e5, 9.8e6, 2.8e8, 1.7e9", "rev-vdW-DF2": "5.7e5, 1.0e7, 2.9e8, 1.8e9", "RPBE": "4.5e6, 5.4e7, 9.3e8, 4.5e9", "fastest_over_slowest": "8.5, 5.5, 3.4, 2.6"}}, "routes_in_r²SCAN+rVV10": {"barrier for hopping, in the easiest direction": "Routes of this height span the whole plane. On the corrected potential one of them has 3 moves, of 0.7, 0.7 and 2.2 Å, and advances by (0.0, 3.2) Å."}, "sites_and_saddles_in_r²SCAN+rVV10": {"lowest site": {"nearest_neighbours_A": "1 C at 1.98, 1 Ta at 2.72, 1 Ta at 2.73", "height_over_the_clean_slab's_outermost_atom_A": 1.78, "most_displaced_atom_of_the_slab": "C, by 0.13 Å", "adatom's_Bader_charge_e": -0.58, "adatom's_Hirshfeld_moment_muB": 0.0, "change_in_the_work_function_eV": 0.26, "atoms_around_the_adatom_A": "Pt 0.00 0.00 0.00; C 0.56 0.00 -1.90; Ta -1.11 -1.62 -1.88; Ta -1.11 1.63 -1.88; C -2.67 0.00 -1.83; Ta 2.12 -1.60 -1.96; Ta 2.12 1.61 -1.96; C 0.51 -3.15 -1.79; C 0.51 3.16 -1.79; C 3.66 0.00 -1.78; Ta 0.50 0.00 -4.07"}, "saddle of the hop": {"energy_over_the_lowest_site_eV": 0.374, "nearest_neighbours_A": "2 Ta at 2.57", "height_over_the_clean_slab's_outermost_atom_A": 1.94, "most_displaced_atom_of_the_slab": "Ta, by 0.12 Å", "adatom's_Bader_charge_e": -0.68, "adatom's_Hirshfeld_moment_muB": 0.0, "change_in_the_work_function_eV": 0.49, "adatom's_rough_share_of_the_motion_along_the_path": 0.94, "atoms_around_the_adatom_A": "Pt 0.00 0.00 0.00; Ta 0.00 -1.61 -2.00; Ta 0.00 1.61 -2.00; C 1.65 0.00 -2.02; C -1.65 0.00 -2.02; C -1.57 -3.15 -1.94; C 1.57 -3.15 -1.94; C -1.57 3.15 -1.94; C 1.57 3.15 -1.94; Ta -3.16 -1.57 -2.13; Ta -3.16 1.57 -2.13; Ta 3.16 -1.57 -2.13; Ta 3.16 1.57 -2.13"}}, "clean_surface": {"work_function_eV": {"r²SCAN+rVV10": 3.59, "rev-vdW-DF2": 3.88, "RPBE": 3.41}, "top_layer's_d_band_centre_from_the_Fermi_level_eV": {"r²SCAN+rVV10": {"Ta": 0.7}}}, "free_atom": {"moment_muB": {"r²SCAN+rVV10": 2.0, "rev-vdW-DF2": 2.0, "RPBE": 2.0}, "has_fractional_occupations_in": ["rev-vdW-DF2"]}, "run_times": ["r²SCAN+rVV10 relaxation of a clean slab (72 atoms): 499 s on 16 vCPUs (AMD EPYC).", "search for sites and paths on the learned potential PET-MAD-S v1.6.0 (73 atoms): 67 s on 8 vCPUs (Intel Xeon).", "r²SCAN+rVV10 single points that steer the search in the DFT code, 3 runs (73 atoms): 302 to 974 s each on 16 vCPUs (AMD EPYC 9755, Intel Xeon).", "search for sites and paths on the learned potential PET-MAD-S v1.6.0, corrected to the DFT points so far, 2 runs (73 atoms): 109 to 243 s each on 8 vCPUs (AMD EPYC, Intel Xeon).", "r²SCAN+rVV10 points that settle a minimum, and its search for lower states, in the DFT code (73 atoms): 1,022 s on 16 vCPUs (AMD EPYC).", "r²SCAN+rVV10 points that settle a saddle, and its search for lower states, in the DFT code (73 atoms): 2,512 s on 16 vCPUs (Intel Xeon).", "r²SCAN+rVV10 single point of a clean slab, with the search for lower states, in the DFT code (72 atoms): 703 s on 16 vCPUs (AMD EPYC).", "r²SCAN+rVV10 states of a free atom in the DFT code (1 atoms): 323 s on 8 vCPUs (AMD EPYC).", "r²SCAN+rVV10 single points for the adatom's vibrations in the DFT code, 2 runs (73 atoms): 795 to 931 s each on 16 vCPUs (AMD EPYC 9755).", "rev-vdW-DF2 relaxation of a clean slab, 2 runs (72 atoms): 44 to 298 s each on 16 vCPUs (AMD EPYC).", "rev-vdW-DF2 single point of a clean slab, with the search for lower states, in the DFT code (72 atoms): 289 s on 16 vCPUs (AMD EPYC).", "rev-vdW-DF2 states of a free atom in the DFT code (1 atoms): 41 s on 8 vCPUs (AMD EPYC).", "rev-vdW-DF2 points that settle a minimum, and its search for lower states, in the DFT code (73 atoms): 617 s on 16 vCPUs (Intel Xeon).", "rev-vdW-DF2 points that settle a saddle, and its search for lower states, in the DFT code (73 atoms): 1,508 s on 16 vCPUs (Intel Xeon).", "RPBE relaxation of a clean slab, 2 runs (72 atoms): 25 to 300 s each on 16 vCPUs (AMD EPYC).", "RPBE single point of a clean slab, with the search for lower states, in the DFT code (72 atoms): 260 s on 16 vCPUs (AMD EPYC).", "RPBE states of a free atom in the DFT code (1 atoms): 24 s on 8 vCPUs (AMD EPYC).", "RPBE points that settle a minimum, and its search for lower states, in the DFT code (73 atoms): 378 s on 16 vCPUs (AMD EPYC).", "RPBE points that settle a saddle, and its search for lower states, in the DFT code (73 atoms): 1,019 s on 16 vCPUs (Intel Xeon)."]}